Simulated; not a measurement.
{"material": "amorphous In₅₀Hf₂₈Ga₂₂ oxide", "family": "amorphous oxide semiconductors", "design": {"base": "In", "second": "Hf", "second_percent": 28, "third": "Ga", "third_percent": 22, "fourth": null, "fourth_percent": 0}, "nominal_atomic_percent": {"Ga": 8.33, "Hf": 10.61, "In": 18.94, "O": 62.12}, "method": "One cell of this glass, which learned potentials quenched from the melt and DFT then relaxed. One cell's values scatter about the glass's. Springs kept the hot anions from pairing. So fast a quench leaves more disorder than a real glass has, and the composition may really crystallise or unmix. VASP then calculated the cells in r²SCAN+rVV10 at one k-point, without spin. A cell counts as relaxed if no force is over 0.15 eV/Å. A learned potential proposes how the ions follow a strain or a field, and directions in which it slides are pinned. That can leave one cell's modulus a fifth too high. The moduli are Voigt's averages, an upper bound. Neighbours are counted within 1.32 times the cation's usual distance to its three nearest anions, and their means are over the cations. The mean bond length averages each kind of bond's median. The formation energy is from the elements' crystals and molecules, whose runs had their own cutoff and k-meshes, with no correction. The electrons' responses are plain r²SCAN's. The spectrum is of independent electrons on a finer mesh, with the empty bands raised by HSE06's shift. Tauc's line is fitted where α is 30,000 to 200,000 per cm, and no gap is given where it ends well below the cells' lowest transitions. The index is at 633 nm, from ε∞ in a finite field, with that spectrum's dispersion.", "check_against_measurements": {"summary": "Against measurements on dense films and bulk glasses of oxides and oxynitrides, this method's mean error, and its root-mean-square error in a change, were: density 1% low and 5% (45 cases); Young's modulus 18% low and 21% (29 cases); index 1% high and 3% (34 cases); dielectric constant κ 3% low and 37% (76 cases); Tauc gap 13% low and 23% (31 cases, and 1 with no value). Over amorphous materials of all sorts, they were 1% high and 2% for 50 bond lengths, and 1% high and 13% for 53 coordination numbers. No formation energy or thermal conductivity was compared.", "properties": {"density": {"bar": "met", "least_change_taken_as_resolved": "12%"}, "Young's modulus": {"bar": "missed, with an error in a change of 21% (23% among films), against a bar of 11% and 64% for predicting no change", "least_change_taken_as_resolved": "26%"}, "refractive index": {"bar": "missed, with an error in a change of 4.1% among films, against a bar of 3.5% and 19% for predicting no change", "least_change_taken_as_resolved": "7%"}, "dielectric constant κ": {"bar": "missed, with an error in a change of 37% (45% among films), against a bar of 15% and 90% for predicting no change", "least_change_taken_as_resolved": "57%"}, "mean bond length": {"bar": "missed, with an error in a change of 2.7% among films, against a bar of 2% and 22% for predicting no change", "least_change_taken_as_resolved": "4%"}, "mean coordination number": {"bar": "missed, with an error in a change of 13% (15% among films), against a bar of 10% and 69% for predicting no change", "least_change_taken_as_resolved": "17%"}}}, "atoms_in_the_cell": {"Ga": 8, "Hf": 11, "In": 18, "O": 61}, "density_g_per_cm3": 7.019, "youngs_modulus_gpa": 93.884, "mean_coordination": 5.405, "mean_bond_length_angstrom": 2.076, "formation_energy_ev_per_atom": -2.415, "static_dielectric_constant": 14.78, "refractive_index": 2.002, "bulk_modulus_gpa": 88.024, "shear_modulus_gpa": 35.502, "electronic_dielectric_constant": 3.861, "hse06_gap_between_levels_at_gamma_ev": 3.091, "failures": [], "structure_from_the_learned_potential": {"cubic_cell_side_angstrom": 10.976, "positions_angstrom": {"Ga": [[6.278, 8.316, 0.623], [3.572, 4.802, 3.384], [2.95, 1.455, 0.659], [9.285, 9.0, 9.074], [6.773, 0.656, 4.782], [8.729, 9.431, 6.232], [5.723, 1.306, 8.15], [2.106, 3.788, 10.615]], "Hf": [[5.145, 4.346, 9.969], [2.304, 1.869, 7.815], [4.182, 9.602, 6.374], [7.697, 3.792, 5.255], [0.887, 7.086, 6.305], [9.636, 10.884, 3.654], [8.797, 2.779, 2.302], [0.803, 6.723, 9.463], [4.06, 7.346, 8.892], [9.308, 7.119, 4.277], [4.224, 1.901, 5.06]], "In": [[10.896, 1.691, 0.175], [4.707, 10.454, 10.03], [1.073, 10.774, 5.817], [8.416, 6.034, 10.255], [9.502, 8.081, 1.264], [1.664, 9.832, 9.45], [1.515, 8.636, 3.646], [4.764, 9.744, 2.677], [10.961, 3.765, 5.403], [3.301, 6.899, 1.224], [8.583, 6.115, 7.262], [0.287, 4.9, 1.948], [6.564, 5.695, 2.163], [7.825, 0.188, 0.209], [9.93, 1.252, 7.488], [3.46, 5.037, 6.609], [5.964, 7.073, 5.302], [8.08, 3.058, 9.885]], "O": [[6.236, 2.957, 8.786], [10.004, 0.13, 5.675], [0.523, 6.994, 4.281], [0.726, 10.57, 3.756], [3.28, 3.078, 3.896], [7.555, 4.075, 3.211], [1.001, 0.21, 7.945], [7.901, 7.745, 6.001], [7.853, 10.158, 4.733], [0.806, 2.13, 6.38], [1.502, 5.138, 5.873], [10.726, 6.264, 7.778], [9.09, 2.887, 6.386], [9.925, 3.602, 0.722], [4.306, 5.726, 4.853], [1.405, 5.385, 10.93], [6.199, 2.433, 5.39], [1.594, 0.462, 10.728], [4.156, 0.169, 0.947], [4.887, 8.906, 4.659], [8.766, 4.653, 8.811], [9.744, 0.842, 1.79], [4.939, 7.829, 7.071], [9.506, 1.534, 9.553], [2.156, 5.678, 2.534], [2.325, 6.746, 7.874], [5.168, 7.689, 1.924], [8.265, 1.537, 3.848], [6.538, 0.281, 9.503], [3.505, 9.445, 8.437], [8.204, 7.537, 8.821], [3.661, 2.96, 6.763], [2.155, 8.833, 5.82], [0.128, 8.62, 8.887], [9.774, 6.29, 2.431], [3.937, 1.075, 8.793], [6.863, 4.728, 10.949], [7.583, 2.146, 0.746], [6.61, 9.947, 1.389], [2.828, 8.803, 2.173], [1.609, 2.686, 1.1], [5.397, 8.497, 10.033], [8.824, 10.289, 7.85], [4.695, 4.966, 1.963], [9.169, 9.619, 10.82], [2.364, 7.903, 10.287], [10.263, 6.868, 10.765], [10.264, 8.361, 5.876], [1.465, 3.092, 9.074], [3.815, 3.052, 10.745], [3.07, 0.445, 5.94], [5.652, 0.201, 6.614], [4.276, 6.089, 10.536], [7.335, 6.816, 3.707], [6.865, 5.223, 6.259], [9.43, 5.351, 5.34], [9.596, 8.946, 3.091], [7.638, 7.14, 0.858], [4.644, 5.35, 8.274], [5.179, 0.554, 3.793], [10.495, 3.453, 3.381]]}}, "structure_relaxed_by_dft": {"cubic_cell_side_angstrom": 10.959, "positions_angstrom": {"Ga": [[6.27, 8.306, 0.621], [3.584, 4.778, 3.334], [2.944, 1.46, 0.687], [9.263, 8.972, 9.061], [6.745, 0.641, 4.802], [8.732, 9.419, 6.211], [5.72, 1.314, 8.122], [2.105, 3.788, 10.607]], "Hf": [[5.138, 4.342, 9.996], [2.296, 1.873, 7.797], [4.158, 9.577, 6.363], [7.687, 3.767, 5.256], [0.909, 7.075, 6.288], [9.617, 10.885, 3.648], [8.762, 2.783, 2.296], [0.805, 6.718, 9.436], [4.064, 7.328, 8.876], [9.296, 7.098, 4.277], [4.199, 1.902, 5.031]], "In": [[10.88, 1.702, 0.177], [4.698, 10.451, 10.014], [1.069, 10.755, 5.817], [8.44, 6.008, 10.269], [9.488, 8.084, 1.275], [1.662, 9.824, 9.44], [1.428, 8.64, 3.605], [4.752, 9.727, 2.675], [10.958, 3.768, 5.389], [3.265, 6.927, 1.207], [8.573, 6.086, 7.262], [0.284, 4.897, 1.943], [6.564, 5.693, 2.157], [7.822, 0.192, 0.202], [9.907, 1.242, 7.495], [3.504, 5.034, 6.58], [5.967, 7.066, 5.285], [8.066, 3.052, 9.876]], "O": [[6.216, 2.962, 8.791], [9.979, 0.123, 5.678], [0.522, 6.951, 4.263], [0.729, 10.606, 3.749], [3.239, 3.06, 3.855], [7.543, 4.08, 3.218], [0.998, 0.217, 7.943], [7.911, 7.72, 5.989], [7.85, 10.132, 4.694], [0.811, 2.133, 6.362], [1.529, 5.13, 5.873], [10.711, 6.256, 7.757], [9.068, 2.862, 6.398], [9.881, 3.614, 0.705], [4.333, 5.697, 4.807], [1.389, 5.384, 10.904], [6.162, 2.443, 5.384], [1.586, 0.454, 10.748], [4.15, 0.157, 0.963], [4.891, 8.895, 4.652], [8.778, 4.633, 8.806], [9.717, 0.847, 1.788], [4.926, 7.794, 7.049], [9.478, 1.506, 9.563], [2.163, 5.671, 2.51], [2.321, 6.751, 7.873], [5.141, 7.676, 1.918], [8.244, 1.553, 3.863], [6.533, 0.28, 9.482], [3.496, 9.422, 8.41], [8.177, 7.503, 8.824], [3.658, 2.956, 6.742], [2.157, 8.82, 5.796], [0.131, 8.612, 8.848], [9.74, 6.272, 2.419], [3.93, 1.066, 8.76], [6.867, 4.73, 10.942], [7.548, 2.146, 0.752], [6.614, 9.936, 1.398], [2.798, 8.803, 2.18], [1.592, 2.703, 1.122], [5.377, 8.491, 10.016], [8.796, 10.272, 7.842], [4.726, 4.896, 1.918], [9.167, 9.609, 10.808], [2.36, 7.905, 10.278], [10.265, 6.89, 10.753], [10.273, 8.349, 5.857], [1.433, 3.065, 9.082], [3.806, 3.022, 10.731], [3.066, 0.446, 5.946], [5.661, 0.19, 6.585], [4.246, 6.079, 10.528], [7.335, 6.836, 3.683], [6.854, 5.21, 6.248], [9.426, 5.329, 5.335], [9.652, 8.932, 3.109], [7.638, 7.14, 0.86], [4.636, 5.326, 8.281], [5.154, 0.552, 3.787], [10.471, 3.442, 3.365]]}}, "run_times": ["melt and quench on the learned potential PET-MAD-S 1.6 (with VASP's single points, to correct its pressure), 6 runs (98 to 103 atoms): 2,809 to 4,683 s each on 16 vCPUs (AMD EPYC, Intel Xeon).", "r²SCAN+rVV10 relaxation in VASP, 6 runs (98 to 103 atoms): 767 to 9,042 s each on 16 vCPUs (AMD EPYC, Intel Xeon).", "r²SCAN response to a field in VASP, 4 runs (98 to 103 atoms): 1,336 to 3,110 s each on 16 vCPUs (AMD EPYC, Intel Xeon).", "r²SCAN+rVV10 force constants in VASP, 4 runs (98 to 103 atoms): 1,822 to 1,967 s each on 16 vCPUs (AMD EPYC, Intel Xeon).", "r²SCAN+rVV10 elastic constants in VASP, 6 runs (98 to 103 atoms): 2,915 to 9,835 s each on 16 vCPUs (AMD EPYC).", "HSE06 levels in VASP, 4 runs (98 to 103 atoms): 222 to 348 s each on 16 vCPUs (AMD EPYC).", "r²SCAN optical spectrum in VASP, 4 runs (98 to 103 atoms): 1,993 to 2,462 s each on 16 vCPUs (AMD EPYC)."]}